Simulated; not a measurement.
{"formula": "Mg5NiAu6", "space_group": "Immm", "property": "electric field gradients and quadrupole couplings", "method": {"name": "r²SCAN", "program": "our DFT code", "known_error": "These runs use's own PAW data, which differ from the ground state's."}, "notes": ["The gradients are for atoms at rest. Vzz is the tensor's principal value of largest size. A coupling is the size of eQVzz/h, for the isotope's tabulated quadrupole moment Q (Stone, IAEA, INDC(NDS)-0833, 2021). A site's number counts its element's sites in the structure's order.", "Spin–orbit coupling is left out, which can move the gradients at and beside Au. In our tests it moved some heavy elements' by next to nothing, and Bi's in Bi₂Se₃ by over half."], "caution": "Some of these results are doubtful; see the notes after them.", "values": {"sites": {"Mg1": {"Vzz_1e21_V_per_m2": 0.23, "asymmetry": 0.15, "isotope": "25Mg", "quadrupole_coupling_size_MHz": 1.12, "highest_NQR_line_MHz": 0.335}, "Mg2": {"Vzz_1e21_V_per_m2": -0.14, "asymmetry": 0.18, "isotope": "25Mg", "quadrupole_coupling_size_MHz": 0.673, "highest_NQR_line_MHz": 0.201}, "Mg3": {"Vzz_1e21_V_per_m2": -0.1, "asymmetry": 0.49, "isotope": "25Mg", "quadrupole_coupling_size_MHz": 0.469, "highest_NQR_line_MHz": 0.135}, "Ni": {"Vzz_1e21_V_per_m2": -0.77, "asymmetry": 0.15, "isotope": "61Ni", "quadrupole_coupling_size_MHz": 3.02, "highest_NQR_line_MHz": 1.51}, "Au1": {"Vzz_1e21_V_per_m2": -10.1, "asymmetry": 0.42, "Vzz_axis": "along a", "isotope": "197Au", "quadrupole_coupling_size_MHz": 134, "highest_NQR_line_MHz": 68.9}, "Au2": {"Vzz_1e21_V_per_m2": -9.39, "asymmetry": 0.04, "Vzz_axis": "along its bonds to Mg and Ni", "isotope": "197Au", "quadrupole_coupling_size_MHz": 124, "highest_NQR_line_MHz": 62.1}}}, "structure": {"cell": {"a": 4.512, "b": 6.587, "c": 13.525}, "sites": [["Mg", "2a", 0, 0, 0], ["Mg", "4i", 0, 0, 0.3296], ["Mg", "4j", 0.5, 0, 0.1657], ["Ni", "2d", 0.5, 0, 0.5], ["Au", "4h", 0, 0.2351, 0.5], ["Au", "8l", 0, 0.259, 0.1602]], "relaxed_in": "r²SCAN", "starting_structure": "a calculated one from the Alexandria database"}, "ground_state": {"method": "r²SCAN", "program": "our DFT code", "energy_above_hull_meV_per_atom": 39, "magnetic_order": "none"}, "notes_on_the_results": {"notes": ["By Löwdin's projections in our DFT code, Au1's d orbitals hold 9.81 electrons, and dxy + dx²−y² − (dxz + dyz)/2 − dz² is +0.01, with z along the axis of Vzz; Au2's d orbitals hold 9.82 electrons, and dxy + dx²−y² − (dxz + dyz)/2 − dz² is +0.01, with z along the axis of Vzz. These counts move charge from anions to cations, so they compare only between sites with like neighbours, and to about 0.03 electron. A positive imbalance makes Vzz more positive, but uneven p orbitals, which aren't counted, often outweigh it.", "The gradient at Au1 and Au2 is less sure than the known error says. Those of linear gold(I) were 11 to 38% too small, and those of square-planar gold(III) up to 1.9 mm/s off, most of all where the measured one is near zero.", "The gradient at Ni is less sure than the known error says. In our repeats of gradients over 0.3 × 10²¹ V/m² that passed our other checks, our DFT code's and VASP's sizes differed by over a quarter at 17 of 48 sites of Ni, against 4% of the sites of most other elements.", "At Mg1, Mg2, Mg3 and Ni, a coarser mesh of k-points may change the gradient by up to a quarter, or by 0.04 × 10²¹ V/m² where it is small."]}, "run_times": {"this_property": ["Our DFT code, r²SCAN single point with electric field gradients (12 atoms, 960 k-points): 73 s on 4 vCPUs (Intel Xeon).", "Our DFT code, r²SCAN single point with electric field gradients on a coarser k-mesh as a check (12 atoms, 480 k-points): 40 s on 4 vCPUs (Intel Xeon).", "Our DFT code, r²SCAN single point (12 atoms, 480 k-points): 37 s on 16 vCPUs (Intel Xeon).", "Together these used 17 vCPU-minutes."]}}